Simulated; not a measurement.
{"formula": "Mn4O7F", "space_group": "P2_1", "property": "electric field gradients and quadrupole couplings", "method": {"name": "r²SCAN+U (U = 1.7 eV on Mn)", "program": "dft", "known_error": "In our tests on 74 crystals, none a known magnet or with a U, 83 quadrupole couplings lay typically 10% from the measured ones, but small ones can be far off, and in four salts with nearly degenerate d orbitals Fe's Mössbauer splittings were mostly 1.6 to 3 times too large."}, "notes": ["The gradients are for atoms at rest. Vzz is the tensor's principal value of largest size. A coupling is the size of eQVzz/h, for the isotope's tabulated quadrupole moment Q (Stone, IAEA, INDC(NDS)-0833, 2021). A site's number counts its element's sites in the structure's order.", "The gradients are those of the magnetic state, whose order, uneven filling of the orbitals or slight distortion can give a site a gradient or an asymmetry that the structure's symmetry forbids. Where it makes a site's atoms differ, the largest is given. An NQR line leaves out the hyperfine field of that order, which would split it.", "The remaining notes are on the crystal's structure and ground state.", "r²SCAN+U can choose the wrong magnetic order, or give one to a crystal that really has none."], "caution": "Some of these results are doubtful; see the notes after them.", "structure": {"cell": {"a": 6.864, "b": 4.86, "c": 7.039, "beta": 101.6}, "sites": [["Mn", "2a", 0.173, 0, 0.0635], ["Mn", "2a", 0.1765, 0.0384, 0.5674], ["Mn", "2a", 0.3226, 0.5425, 0.4341], ["Mn", "2a", 0.3281, 0.5172, 0.9111], ["O", "2a", 0.0756, 0.6807, 0.941], ["O", "2a", 0.0767, 0.3685, 0.4401], ["O", "2a", 0.1907, 0.1835, 0.8265], ["O", "2a", 0.1901, 0.8614, 0.3246], ["O", "2a", 0.3093, 0.714, 0.6612], ["O", "2a", 0.4201, 0.8378, 0.0578], ["O", "2a", 0.4233, 0.2127, 0.5638], ["F", "2a", 0.3087, 0.3351, 0.185]], "relaxed_in": "r²SCAN+U (U = 1.7 eV on Mn)", "starting_structure": "a calculated one from the Materials Project"}, "values": {"sites": {"Mn1": {"Vzz_1e21_V_per_m2": 4.37, "asymmetry": 0.5, "Vzz_axis": "towards a neighbouring F", "isotope": "55Mn", "quadrupole_coupling_size_MHz": 34.9, "highest_NQR_line_MHz": 10.0}, "Mn2": {"Vzz_1e21_V_per_m2": 2.1, "asymmetry": 0.86, "Vzz_axis": "towards a neighbouring O", "isotope": "55Mn", "quadrupole_coupling_size_MHz": 16.8, "highest_NQR_line_MHz": 4.54}, "Mn3": {"Vzz_1e21_V_per_m2": 3.08, "asymmetry": 0.35, "Vzz_axis": "along its bonds to F and O", "isotope": "55Mn", "quadrupole_coupling_size_MHz": 24.6, "highest_NQR_line_MHz": 7.2}, "Mn4": {"Vzz_1e21_V_per_m2": -1.94, "asymmetry": 0.68, "Vzz_axis": "at 66° to its shortest bond (to O)", "isotope": "55Mn", "quadrupole_coupling_size_MHz": 15.5, "highest_NQR_line_MHz": 4.33}, "O1": {"Vzz_1e21_V_per_m2": -11.1, "asymmetry": 0.51, "isotope": "17O", "quadrupole_coupling_size_MHz": 6.89, "highest_NQR_line_MHz": 1.98}, "O2": {"Vzz_1e21_V_per_m2": -10.7, "asymmetry": 0.29, "isotope": "17O", "quadrupole_coupling_size_MHz": 6.61, "highest_NQR_line_MHz": 1.95}, "O3": {"Vzz_1e21_V_per_m2": -12.0, "asymmetry": 0.29, "isotope": "17O", "quadrupole_coupling_size_MHz": 7.45, "highest_NQR_line_MHz": 2.2}, "O4": {"Vzz_1e21_V_per_m2": -12.1, "asymmetry": 0.31, "isotope": "17O", "quadrupole_coupling_size_MHz": 7.51, "highest_NQR_line_MHz": 2.21}, "O5": {"Vzz_1e21_V_per_m2": -12.5, "asymmetry": 0.32, "isotope": "17O", "quadrupole_coupling_size_MHz": 7.75, "highest_NQR_line_MHz": 2.28}, "O6": {"Vzz_1e21_V_per_m2": -10.5, "asymmetry": 0.34, "isotope": "17O", "quadrupole_coupling_size_MHz": 6.51, "highest_NQR_line_MHz": 1.91}, "O7": {"Vzz_1e21_V_per_m2": -10.6, "asymmetry": 0.29, "isotope": "17O", "quadrupole_coupling_size_MHz": 6.57, "highest_NQR_line_MHz": 1.94}, "F": {"Vzz_1e21_V_per_m2": 10.7, "asymmetry": 0.81}}}, "ground_state": {"method": "r²SCAN+U", "program": "dft", "energy_above_hull_meV_per_atom": 51, "magnetic_order": "ferromagnetic", "kind_of_order_is_decided_in_this_method": false}, "notes_on_the_results": {"notes": ["By Löwdin's projections, Mn1's d orbitals hold 4.93 electrons, and dxy + dx²−y² − (dxz + dyz)/2 − dz² is +0.06, with z along the axis of Vzz; Mn2's d orbitals hold 4.93 electrons, and dxy + dx²−y² − (dxz + dyz)/2 − dz² is +0.01, with z along the axis of Vzz; Mn3's d orbitals hold 4.94 electrons, and dxy + dx²−y² − (dxz + dyz)/2 − dz² is −0.01, with z along the axis of Vzz. These counts move charge from anions to cations, so they compare only between sites with like neighbours, and to about 0.03 electron. A positive imbalance makes Vzz more positive, but uneven p orbitals, which aren't counted, often outweigh it.", "At O1, O2, O3, O4, O5, O6, O7 and F, a coarser mesh of k-points may change the gradient by up to a quarter, or by 0.04 × 10²¹ V/m² where it is small.", "Where the asymmetry is near 1, Vzz's sign and axis say little.", "The remaining notes are on the crystal's structure and ground state.", "The magnetic order is undecided, since the lowest states are too close to rank with confidence.", "The electrons with a U may settle in several states, and this is the lowest that a search found in this cell.", "The crystal comes out as a metal with its U, which suits insulators: a U favours moments, and an order of charges or orbitals that would open a gap can be missed."]}, "run_times": {"this_property": ["r²SCAN+U single point with electric field gradients, 2 runs (24 atoms, spin-polarised): 5.1 min (392 k-points) and 10 min (840 k-points) on 16 vCPUs (Intel Xeon).", "r²SCAN+U single point (24 atoms, 392 k-points, spin-polarised): 5.2 min on 16 vCPUs (Intel Xeon).", "Together these used 5.4 vCPU-hours."]}}